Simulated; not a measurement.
{"material": "amorphous SiO₂/largely crystalline HfO₂ with an oxide layer of 75% Ac and 25% Gd", "family": "dipole layers between amorphous silica and largely crystalline hafnia", "design": {"dopant": "Gd", "codopant": "Ac", "share": 75}, "added_cations_1e14_per_cm2": {"Ac": 5.44, "Gd": 1.81}, "method": "Learned potentials made this structure. NEP89 quenched the two films, and PET-MAD relaxed them, and then, with every mass set to 25 u, melted the middle of the stack at 5000 K, held it at 3200 K for 4.5 ps, cooled it to 1400 K in 9 ps and then to 100 K, and relaxed it. r²SCAN in VASP at 420 eV (PAW, Γ point, dipole correction) then relaxed it for up to 12 steps, towards 0.12 eV/Å. Atoms tagged 0 stayed where the potentials put them, and those tagged 2 moved as one body. A threshold shift is the vacuum step of a blank, which is the same stack with a layer of HfO₂, less this stack's. The learned potential is poor for open 4f shells, so it melted Y in place of Gd, and only the DFT relaxation tells the two apart. There Gd is trivalent, with its 4f electrons held in the core, so their levels are left out of the gap. Our DFT code has no PAW file of Eu, Gd or Yb with 4f in the core, so VASP calculated these cells. The undoped ones are our DFT code's.", "check_against_measurements": "This method missed its check: for six elements, differences between mean shifts were 0.32 V off, where 0.25 was allowed and predicting no change gives 0.44. That supports a large change's direction, and not its size. The other quantities are unchecked. No measured shift was compared for Ac. Measured with Gd alone, in other stacks: about −0.35 V from a cap of unknown dose, though +0.11 V without the gate's silicon overlayer (Caraveo-Frescas et al., Applied Physics Letters, 2012).", "limits": "There is no silicon channel, gate metal or fixed charge, and the layer was put at the interface by hand. The potentials have no explicit long-range electrostatics. PET-MAD's energies favour large dipoles more than r²SCAN's do, so it probably exaggerates differences between layers. The slab's free faces can set its gap. The melt's height is fixed by an assumed volume for each oxide, which the added thickness mostly repeats.", "note": "This is one small glass. Its step scatters from glass to glass by 0.6 to 1.2 V, depending on the layer, so only the mean of many is a prediction. A state's shares are of its weight inside VASP's PAW spheres, and another division would give other shares.", "zero_of_the_shifts": "The blank only adds HfO₂ to HfO₂, which should shift nothing, yet its vacuum step lies 0.26 ± 0.05 V from that of the stack with no layer, for an unknown cause. So the zero of these shifts is unsure by about that much, and those from the blank were mostly more negative than the measured ones.", "threshold_shift_of_all_cells_V": {"mean": -0.62, "standard_error": 0.065, "cells": 128, "mean_from_the_stack_with_no_layer": -0.355}, "r2SCAN": {"vacuum_step_hafnia_less_silica_eV": -1.111, "slab_gap_eV": 3.439, "highest_filled_state_shares": {"Si": 0.0, "O": 0.88, "Hf": 0.02, "Gd": 0.0, "Ac": 0.1}, "lowest_empty_state_shares": {"Si": 0.0, "O": 0.14, "Hf": 0.86, "Gd": 0.0, "Ac": 0.0}, "threshold_shift_V": -0.495, "largest_force_left_eV_per_angstrom": 0.165, "dopants": {"Ac": {"effective_coordination_number": 5.77, "oxygen_bond_angstrom": 2.517, "share_of_its_oxygens_on_Si": 0.4, "share_of_its_oxygens_on_Hf": 0.73}, "Gd": {"effective_coordination_number": 4.41, "oxygen_bond_angstrom": 2.258, "share_of_its_oxygens_on_Si": 0.4, "share_of_its_oxygens_on_Hf": 0.5}}, "Si_O_Si_bridges": 41, "oxygens_on_one_Si": 14, "O_O_bonds": 0}, "structure_from_the_learned_potentials": {"cell_angstrom": [10.5, 10.5, 30.0], "elements": "Si Si O O Si O O Si O Si Si Si O O O O Si Si O O O O Si O O O O O Si O Si O O O O O Si O Si O Si O O O O O O O O O Si O Si Si Si Si O Si O O O O O Si Si O O O O O O Si O Hf O Hf O O O O O O O O O Hf O Hf Hf O O O O O O Hf Hf O Hf Hf O O O O O O Hf Hf O Hf Hf Hf O O Hf O Hf O O Hf O Hf O O Hf Hf O Hf O O O O O O Hf O O O O Hf O Hf O O Gd O O O Ac O Ac O Ac Ac O Ac O O Ac O O O Gd O", "tags": "01100001000110100010110101011010010101101011100000010111000111101101010122212111112121121221121211112112222111212221222222221211222111221122111111111111111111111111", "positions_angstrom": [[4.136, 7.156, 6.573], [1.157, 7.458, 13.332], [7.718, 2.677, 11.302], [8.192, 3.64, 8.891], [0.783, 10.255, 6.225], [3.46, 0.611, 9.257], [5.888, 6.121, 8.791], [2.82, 6.497, 10.94], [10.328, 5.417, 8.17], [1.398, 2.364, 6.718], [1.23, 7.497, 6.144], [7.33, 2.146, 16.582], [7.917, 0.684, 17.087], [1.045, 3.868, 6.294], [2.749, 2.568, 10.564], [9.166, 0.664, 9.09], [3.33, 0.616, 7.649], [4.938, 7.411, 9.188], [9.54, 10.23, 14.723], [4.761, 0.127, 7.11], [6.702, 4.98, 12.155], [10.345, 2.714, 13.772], [5.347, 4.935, 7.769], [3.116, 0.089, 11.918], [4.253, 4.158, 8.679], [0.551, 6.106, 13.858], [7.31, 9.97, 7.326], [1.523, 6.525, 10.001], [9.355, 8.091, 11.4], [4.71, 5.647, 6.454], [8.803, 3.494, 10.374], [0.608, 2.029, 8.099], [0.932, 1.259, 5.589], [1.082, 0.537, 10.326], [3.703, 7.352, 8.132], [3.31, 4.964, 11.092], [5.804, 9.42, 7.394], [5.237, 3.192, 10.868], [8.243, 5.462, 12.424], [8.168, 1.87, 6.944], [0.044, 1.416, 9.479], [9.794, 10.191, 6.821], [1.865, 8.406, 14.454], [6.209, 2.594, 13.321], [2.567, 7.072, 12.449], [0.265, 6.257, 5.701], [1.03, 7.616, 7.773], [5.348, 8.243, 6.326], [2.071, 10.156, 7.243], [5.714, 8.797, 8.898], [7.937, 3.423, 7.318], [10.154, 2.644, 10.445], [8.584, 0.428, 7.568], [2.659, 0.905, 10.632], [3.86, 3.695, 10.215], [6.201, 7.863, 15.858], [6.418, 3.913, 7.141], [10.377, 4.962, 6.607], [2.784, 7.264, 5.716], [4.19, 7.372, 10.621], [0.249, 8.262, 12.249], [9.108, 4.858, 11.175], [10.022, 4.284, 15.991], [0.256, 6.779, 8.938], [6.372, 3.396, 11.969], [8.61, 9.481, 11.392], [2.973, 2.084, 7.02], [9.65, 7.504, 9.868], [0.846, 8.879, 5.374], [8.427, 7.046, 12.28], [8.918, 4.305, 6.363], [9.374, 3.587, 14.683], [3.387, 0.463, 24.562], [10.007, 7.461, 23.099], [5.873, 2.212, 22.799], [5.505, 7.373, 18.667], [5.871, 5.711, 22.806], [4.109, 0.364, 20.773], [5.806, 1.733, 16.142], [5.306, 7.743, 14.56], [4.431, 5.605, 18.88], [9.365, 9.343, 18.834], [0.622, 9.209, 22.806], [8.178, 2.619, 15.279], [0.619, 5.712, 22.812], [8.574, 5.521, 20.517], [4.481, 7.418, 20.885], [2.094, 2.212, 24.191], [8.259, 9.475, 20.503], [8.636, 3.96, 24.567], [8.596, 2.217, 22.603], [1.894, 2.769, 15.969], [9.84, 0.482, 20.918], [3.349, 2.218, 22.607], [7.322, 0.754, 20.166], [10.007, 3.961, 23.096], [3.345, 2.371, 20.457], [3.853, 8.624, 18.66], [5.829, 4.134, 19.209], [8.682, 2.271, 20.476], [5.872, 9.21, 22.803], [9.766, 5.774, 18.903], [7.046, 5.965, 19.211], [3.348, 9.209, 22.61], [3.385, 3.961, 24.565], [8.594, 5.71, 22.61], [2.093, 5.71, 24.195], [3.109, 8.979, 20.523], [1.874, 6.434, 18.642], [0.343, 7.587, 19.314], [2.093, 9.21, 24.194], [0.391, 0.547, 18.936], [8.636, 0.464, 24.557], [8.634, 7.461, 24.569], [7.342, 9.21, 24.191], [6.665, 8.705, 19.63], [10.01, 0.462, 23.09], [6.194, 3.96, 24.616], [3.344, 5.71, 22.609], [7.344, 2.212, 24.187], [3.384, 7.46, 24.564], [4.76, 0.462, 23.092], [6.197, 0.463, 24.617], [0.944, 3.96, 24.623], [3.047, 5.79, 20.443], [7.342, 5.71, 24.194], [10.482, 7.812, 17.088], [4.882, 1.368, 14.368], [0.947, 0.462, 24.617], [0.944, 7.463, 24.626], [6.194, 7.462, 24.619], [1.792, 7.37, 20.921], [0.433, 0.151, 16.982], [2.043, 1.589, 19.15], [4.756, 3.961, 23.091], [8.596, 9.207, 22.608], [4.616, 4.043, 20.972], [9.405, 7.498, 20.867], [0.622, 2.213, 22.803], [4.757, 7.459, 23.093], [3.652, 10.387, 14.962], [9.228, 9.61, 16.536], [9.81, 2.265, 18.844], [9.792, 3.984, 21.019], [4.053, 9.007, 13.3], [5.838, 10.396, 13.344], [5.702, 8.869, 17.027], [2.152, 4.025, 20.208], [8.097, 0.541, 12.963], [2.548, 5.644, 16.14], [2.283, 4.409, 14.21], [6.129, 6.494, 16.802], [1.26, 3.954, 17.84], [5.54, 0.281, 18.44], [7.842, 8.149, 15.768], [1.409, 0.849, 14.719], [8.594, 4.824, 13.89], [7.149, 3.333, 17.696], [8.568, 5.966, 16.809], [7.316, 3.792, 20.505], [1.423, 9.362, 19.461], [3.357, 2.369, 13.722], [2.23, 7.578, 16.662], [4.662, 2.511, 18.921]]}, "structure_after_r2SCAN": {"cell_angstrom": [10.5, 10.5, 30.0], "elements": "Si Si O O Si O O Si O Si Si Si O O O O Si Si O O O O Si O O O O O Si O Si O O O O O Si O Si O Si O O O O O O O O O Si O Si Si Si Si O Si O O O O O Si Si O O O O O O Si O Hf O Hf O O O O O O O O O Hf O Hf Hf O O O O O O Hf Hf O Hf Hf O O O O O O Hf Hf O Hf Hf Hf O O Hf O Hf O O Hf O Hf O O Hf Hf O Hf O O O O O O Hf O O O O Hf O Hf O O Gd O O O Ac O Ac O Ac Ac O Ac O O Ac O O O Gd O", "tags": "01100001000110100010110101011010010101101011100000010111000111101101010122212111112121121221121211112112222111212221222222221211222111221122111111111111111111111111", "positions_angstrom": [[4.136, 7.156, 6.573], [1.019, 7.66, 13.243], [7.686, 2.766, 11.282], [8.192, 3.64, 8.891], [0.783, 10.255, 6.225], [3.46, 0.611, 9.257], [5.888, 6.121, 8.791], [2.781, 6.524, 10.951], [10.328, 5.417, 8.17], [1.398, 2.364, 6.718], [1.23, 7.497, 6.144], [7.17, 2.302, 16.451], [7.737, 0.835, 16.965], [1.045, 3.868, 6.294], [2.666, 2.617, 10.445], [9.166, 0.664, 9.09], [3.33, 0.616, 7.649], [4.938, 7.411, 9.188], [9.45, 10.388, 14.591], [4.761, 0.127, 7.11], [6.641, 5.089, 11.956], [10.211, 2.861, 13.587], [5.347, 4.935, 7.769], [3.051, 0.205, 11.906], [4.253, 4.158, 8.679], [0.27, 6.423, 13.872], [7.31, 9.97, 7.326], [1.492, 6.517, 10.0], [9.275, 8.204, 11.268], [4.71, 5.647, 6.454], [8.808, 3.543, 10.372], [0.608, 2.029, 8.099], [0.932, 1.259, 5.589], [1.061, 0.538, 10.28], [3.703, 7.352, 8.132], [3.291, 4.996, 11.075], [5.804, 9.42, 7.394], [5.176, 3.168, 10.845], [8.171, 5.578, 12.303], [8.168, 1.87, 6.944], [0.023, 1.438, 9.475], [9.794, 10.191, 6.821], [1.762, 8.654, 14.3], [6.144, 2.761, 13.29], [2.43, 7.085, 12.437], [0.265, 6.257, 5.701], [1.03, 7.616, 7.773], [5.348, 8.243, 6.326], [2.071, 10.156, 7.243], [5.714, 8.797, 8.898], [7.937, 3.423, 7.318], [10.146, 2.676, 10.433], [8.584, 0.428, 7.568], [2.618, 0.964, 10.593], [3.816, 3.72, 10.201], [6.1, 8.023, 15.716], [6.418, 3.913, 7.141], [10.377, 4.962, 6.607], [2.784, 7.264, 5.716], [4.144, 7.4, 10.606], [0.194, 8.417, 12.064], [9.113, 4.932, 11.126], [9.937, 4.388, 15.803], [0.256, 6.779, 8.938], [6.322, 3.492, 11.907], [8.478, 9.559, 11.234], [2.973, 2.084, 7.02], [9.609, 7.543, 9.774], [0.846, 8.879, 5.374], [8.364, 7.151, 12.161], [8.918, 4.305, 6.363], [9.23, 3.672, 14.543], [3.143, 0.701, 24.351], [9.763, 7.698, 22.888], [5.629, 2.449, 22.588], [5.353, 7.568, 18.474], [5.627, 5.948, 22.595], [3.907, 0.597, 20.606], [5.65, 1.904, 15.99], [5.323, 7.818, 14.358], [4.231, 5.839, 18.656], [9.197, 9.564, 18.68], [0.378, 9.447, 22.596], [8.073, 2.701, 15.16], [0.376, 5.95, 22.601], [8.364, 5.752, 20.308], [4.268, 7.643, 20.725], [1.85, 2.45, 23.98], [8.042, 9.713, 20.292], [8.392, 4.198, 24.356], [8.353, 2.454, 22.392], [1.76, 2.897, 15.871], [9.623, 0.722, 20.742], [3.106, 2.456, 22.396], [7.126, 0.977, 19.959], [9.763, 4.199, 22.885], [3.17, 2.616, 20.27], [3.66, 8.823, 18.512], [5.64, 4.367, 19.0], [8.464, 2.5, 20.262], [5.628, 9.448, 22.592], [9.54, 6.047, 18.709], [6.773, 6.206, 19.166], [3.104, 9.447, 22.399], [3.141, 4.198, 24.354], [8.35, 5.948, 22.4], [1.849, 5.948, 23.984], [2.912, 9.213, 20.335], [1.669, 6.627, 18.504], [0.156, 7.813, 19.16], [1.849, 9.447, 23.983], [0.205, 0.771, 18.799], [8.392, 0.701, 24.346], [8.39, 7.699, 24.358], [7.098, 9.447, 23.98], [6.475, 8.944, 19.405], [9.766, 0.699, 22.879], [5.951, 4.197, 24.406], [3.1, 5.948, 22.398], [7.1, 2.45, 23.976], [3.14, 7.698, 24.353], [4.516, 0.699, 22.882], [5.953, 0.701, 24.406], [0.7, 4.197, 24.412], [2.859, 6.035, 20.233], [7.098, 5.947, 23.983], [10.357, 8.075, 16.942], [4.723, 1.547, 14.223], [0.703, 0.7, 24.406], [0.7, 7.701, 24.416], [5.95, 7.699, 24.408], [1.595, 7.606, 20.741], [0.288, 0.373, 16.868], [1.833, 1.826, 19.038], [4.512, 4.198, 22.88], [8.352, 9.445, 22.398], [4.446, 4.288, 20.778], [9.214, 7.728, 20.7], [0.378, 2.45, 22.592], [4.513, 7.696, 22.882], [3.571, 10.555, 14.904], [9.107, 9.842, 16.414], [9.617, 2.468, 18.662], [9.566, 4.208, 20.828], [3.966, 9.116, 13.245], [5.678, 10.579, 13.222], [5.381, 8.969, 16.815], [1.984, 4.264, 20.106], [7.952, 0.626, 12.862], [2.332, 5.843, 15.993], [1.954, 4.523, 14.102], [6.153, 6.666, 16.674], [1.103, 4.125, 17.723], [5.284, 0.487, 18.218], [7.697, 8.465, 15.658], [1.299, 0.964, 14.591], [8.436, 4.926, 13.779], [6.974, 3.491, 17.554], [8.621, 6.265, 16.456], [7.122, 4.002, 20.283], [1.232, 9.597, 19.314], [3.219, 2.555, 13.567], [2.146, 7.8, 16.55], [4.448, 2.76, 18.729]]}, "run_times": ["melt and quench of 2 cells with the learned potential PET-MAD, 64 runs (164 atoms): 2,941 to 5,178 s each on 4 vCPUs (AMD EPYC, Intel Xeon).", "r²SCAN relaxation in VASP, 128 runs (164 atoms): 1,108 to 4,688 s each on 16 vCPUs (AMD EPYC, Intel Xeon).", "HSE06 single point in VASP, 4 runs (164 atoms): 1,620 to 2,258 s each on 16 vCPUs (AMD EPYC, Intel Xeon)."]}